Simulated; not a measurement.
{"reaction": "TaCl5(C2H4) → TaCl5 + C2H4", "what": "Loss of C2H4 from pentachloro(ethylene)tantalum as a neutral molecule, in the gas", "ligands": {"C2H4": "ethylene"}, "about": "Each species is calculated as one uncharged molecule in vacuum, in its lowest form found, whatever its form in a real solid, liquid or vapour. Molecules are chosen to fill series, and some have never been made.", "series": ["Loss of C2H4 from MCl5(C2H4) as a neutral molecule, in the gas", "Loss of L from TaCl5L as a neutral molecule, in the gas"], "method": {"program": "The DFT code, in Gaussian basis sets, with all electrons and scalar relativity (X2C).", "structures": "Shapes, conformers and spins were searched with the learned potential OrbMol-v2. The lowest few of each spin were then relaxed in PBE0-D3(BJ), which also gave the harmonic vibrations. That used x2c-TZVPPall on C and H, and the energies' basis on other atoms.", "energies": "Single points on those structures, each with a search for lower electronic states, in x2c-TZVPPall (quadruple zeta from K on) with added diffuse functions, and with no counterpoise correction. Open shells are unrestricted, and so is a singlet where that lowers it. Each species has the spin that is lowest in ωB97M-V, which is the main method. ωB97M(2) is a double hybrid.", "CCSD(T)": "On restricted Hartree–Fock orbitals, in x2c-TZVPPall, plus MP2's change on going to x2c-QZVPPall with added diffuse functions. Hf to Hg instead have cc-pwCVTZ-PP and cc-pwCVQZ-PP, with core potentials. The valence is correlated, with any shells just under it, and the rest is frozen. It isn't extrapolated to a complete basis.", "thermal_terms": "An ideal gas at 1 bar, of rigid rotors with PBE0-D3(BJ)'s unscaled harmonic vibrations. The entropy of modes under about 100 cm⁻¹ is damped by Grimme's formula. Only one conformer counts, so entropies and free energies of floppy molecules are rough. All the methods share these terms, and the spin–orbit shift.", "charges_and_bond_orders": "Intrinsic charges and spin populations come from the DFT code's own form of intrinsic atomic orbitals, and bond orders are Wiberg–Mayer indices in similar orbitals.", "spin_orbit_coupling": "Its shift is that of self-consistent two-component PBE0, in a triple-zeta basis with spin–orbit core potentials on heavy atoms. A light degenerate radical has its first-order lowering instead, and a free F, Cl or Br atom has its hydride's shift plus that lowering (an atom's from the DFT code's built-in PBE atom)."}, "check_against_measurements": "This reaction counts as unchecked, as the check had too few cases like it. On 25 measured binding enthalpies of neutral ligands (mostly CO on transition metals, and amines and ethers on group 13), ωB97M-V is off by a mean of 13 kJ/mol (12%), and misses the marks that were set beforehand.", "check_of_the_search": "Of 139 random reactions that were searched again, with 2.5 times the effort and other random starts, 0 of 263 species and 2 of 32 saddles came out over 4 kJ/mol lower. The largest fall in a barrier was 41 kJ/mol (13%). The reaction enthalpies moved by a mean of 0.1 kJ/mol (0.04%). That leaves out 1 whose repeat hadn't ended.", "products_less_reactants": {"enthalpy_at_298_K_kJ_per_mol": {"ωB97M-V": 28.1, "PBE0-D3(BJ)": 27.0, "r²SCAN-D4": 23.1, "ωB97M(2)": 29.6, "CCSD(T)": 25.0}, "agreement": "The 5 values agree on its sign. They span 6 kJ/mol, or 23% of ωB97M-V's.", "its_parts_kJ_per_mol": {"ωB97M-V electronic energy": 35.2, "spin–orbit shift": -0.3, "PBE0-D3(BJ) zero-point energy": -7.5, "heating to 298 K": 0.7}, "PBE0-D3(BJ)_entropy_at_298_K_J_per_mol_K": 144, "ωB97M-V_Gibbs_energy_at_1_bar_kJ_per_mol": {"298 K": -15, "500 K": -44, "700 K": -71}, "D3(BJ)_dispersion's_part_of_PBE0's_value_kJ_per_mol": 20.1}, "the_broken_bond_in_PBE0-D3(BJ)": {"ligand": "C2H4", "binds": "by 2 of its 2 possible donor atoms", "distances_Å": {"Ta–C": [2.941, 2.942]}, "sum_of_those_bonds'_orders": 0.23, "ligand's_intrinsic_charge_e": 0.1, "ligand's_Bader_charge_e": 0.08, "electronic_energy_to_part_the_unrelaxed_fragments_kJ_per_mol": 62, "their_relaxation_afterwards_kJ_per_mol": {"the rest": -26, "the ligand": -1}}, "ceilings_on_the_rate": {"method": "A rough ceiling, as no path was searched: the equilibrium constant, times the rate at which the two products would rejoin if every collision of hard spheres 5 Å across did so, and at most kT/h. A barrier to rejoining, a change of spin or the need to line up makes the real rate lower, perhaps by powers of ten. It's the forward rate alone, in the high-pressure limit, so a small molecule at a reactor's pressure can be far slower, and a surface far faster. The rates aren't checked against measurements, and an error of 10 kJ/mol changes one 8-fold at 300 °C. The methods share their entropies, whose error can be tenfold too, and isn't in the spread.", "200 °C": "In every method it's at the cap that kT/h sets, 10^13.0 per s, so the energies don't limit it.", "300 °C": "In every method it's at the cap that kT/h sets, 10^13.1 per s, so the energies don't limit it.", "400 °C": "In every method it's at the cap that kT/h sets, 10^13.1 per s, so the energies don't limit it."}, "species": [{"species": "TaCl5(C2H4)", "name": "pentachloro(ethylene)tantalum", "formula": "C2H4Cl5Ta", "spin": "singlet", "starts_relaxed": {"by the learned potential": 40, "by DFT, until clearly higher": 3}, "in_PBE0-D3(BJ)": {"bonds_to_the_centre": [{"ligand": "Cl", "count": 1, "distances_Å": {"Ta–Cl": 2.245}, "bond_order": 1.16, "relaxed_force_constant_N_per_m": 287, "ligand's_intrinsic_charge_e": -0.18}, {"ligand": "Cl", "count": 4, "distances_Å": {"Ta–Cl": 2.313}, "bond_order": 0.95, "relaxed_force_constant_N_per_m": 221, "ligand's_intrinsic_charge_e": -0.3}, {"ligand": "C2H4", "count": 1, "binds": "by 2 of its 2 possible donor atoms", "distances_Å": {"Ta–C": [2.941, 2.942]}, "sum_of_those_bonds'_orders": 0.23, "ligand's_intrinsic_charge_e": 0.1}], "angles_degrees": {"C2H4–Ta–Cl": [79, 85, 180], "Cl–Ta–Cl": [89, 95, 101, 158, 169]}, "centre's_charge_e": {"intrinsic": 1.3, "Bader": 2.62}, "dipole_moment_D": 2.12, "highest_filled_level_eV": -8.63, "orbital_gap_eV": 5.08, "zero_point_energy_kJ_per_mol": 158.9, "entropy_at_298_K_J_per_mol_K": 473, "strongest_harmonic_infrared_bands_[cm⁻¹,km/mol]": [[125, 18], [362, 292], [382, 26], [412, 72], [1038, 138]], "atoms_Å": "Ta 0.000 0.000 0.000; Cl -0.273 0.558 -2.157; Cl -1.952 -1.171 0.411; Cl -1.016 1.908 0.846; Cl 1.069 -2.015 -0.433; Cl 2.060 0.948 0.455; C 0.046 -0.146 2.937; C 0.650 -1.279 2.568; H 0.610 0.759 3.124; H -1.022 -0.104 3.106; H 0.091 -2.195 2.425; H 1.724 -1.332 2.443"}}, {"species": "TaCl5", "name": "tantalum pentachloride", "formula": "Cl5Ta", "spin": "singlet", "starts_relaxed": {"by the learned potential": 16, "by DFT, until clearly higher": 3}, "in_PBE0-D3(BJ)": {"bonds_to_the_centre": [{"ligand": "Cl", "count": 3, "distances_Å": {"Ta–Cl": 2.264}, "bond_order": 1.07, "relaxed_force_constant_N_per_m": 247, "ligand's_intrinsic_charge_e": -0.23}, {"ligand": "Cl", "count": 2, "distances_Å": {"Ta–Cl": 2.313}, "bond_order": 0.95, "relaxed_force_constant_N_per_m": 227, "ligand's_intrinsic_charge_e": -0.3}], "angles_degrees": {"Cl–Ta–Cl": [90, 120, 180]}, "centre's_charge_e": {"intrinsic": 1.3, "Bader": 2.6}, "dipole_moment_D": 0.01, "highest_filled_level_eV": -9.15, "orbital_gap_eV": 5.49, "zero_point_energy_kJ_per_mol": 17.2, "entropy_at_298_K_J_per_mol_K": 399, "strongest_harmonic_infrared_bands_[cm⁻¹,km/mol]": [[140, 9], [166, 10], [371, 182], [409, 194]], "atoms_Å": "Ta 0.000 0.000 0.000; Cl -1.525 -1.192 -1.175; Cl 1.696 -1.302 -0.883; Cl 0.947 1.844 -0.910; Cl -1.696 1.304 0.880; Cl 0.581 -0.656 2.087"}}, {"species": "C2H4", "name": "ethylene", "formula": "C2H4", "smiles": "C=C", "spin": "singlet"}], "run_times": ["search over shapes, conformers and spins, with the learned potential OrbMol-v2, 3 runs (6 to 12 atoms): 14 to 83 s each on 4 vCPUs (AMD EPYC).", "PBE0-D3(BJ) relaxations and vibrations, in the DFT code (12 atoms): 517 s on 8 vCPUs (AMD EPYC).", "single points in four functionals, with PBE0's charges and bond orders, in the DFT code (12 atoms): 172 s on 8 vCPUs (AMD EPYC).", "PBE0-D3(BJ) relaxations and vibrations, in the DFT code, 2 runs (6 atoms): 10 to 386 s each on 4 vCPUs (AMD EPYC).", "single points in four functionals, with PBE0's charges and bond orders, in the DFT code, 2 runs (6 atoms): 17 to 61 s each on 4 vCPUs (AMD EPYC).", "PBE0 single points without and with spin–orbit coupling, in the DFT code (12 atoms): 17 s on 8 vCPUs (AMD EPYC).", "CCSD(T) in a triple-zeta basis, and MP2 in a quadruple-zeta one, in the DFT code, 2 runs (6 to 12 atoms): 49 to 405 s each on 16 vCPUs (AMD EPYC).", "PBE0 single points without and with spin–orbit coupling, in the DFT code, 2 runs (6 atoms): 3 to 8 s each on 4 vCPUs (AMD EPYC).", "CCSD(T) in a triple-zeta basis, and MP2 in a quadruple-zeta one, in the DFT code (6 atoms): 5 s on 4 vCPUs (AMD EPYC).", "PBE0-D3(BJ) single points of the two unrelaxed fragments, in the DFT code (6 atoms): 29 s on 4 vCPUs (AMD EPYC)."]}